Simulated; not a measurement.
{"formula": "NaHgScCl6", "space_group": "P-31c", "property": "Bader charges", "method": {"name": "r²SCAN+rVV10, with Bader's analysis of the density", "program": "our DFT code", "known_error": "In our tests on over 100 crystals, our DFT code's and VASP's mean charges of an element differed by 0.01 e in the median, and by about 0.3 e at most, in perchlorates, where our DFT code's match a calculation with all the electrons."}, "notes": ["A Bader charge is not an oxidation state: in a salt it's usually smaller, and in an alloy it also counts how the atoms share the space.", "Our own script averages the atoms' charges, and gives any maximum of the density on a bond between two like atoms of a non-metal or metalloid to those atoms.", "The values leave out spin–orbit coupling.", "The remaining notes are on the crystal's structure and ground state.", "The gap of a halide in r²SCAN+rVV10 is typically 25 to 35% too narrow, by our tests."], "values": {"mean_charges_e": {"Na": 0.89, "Hg": 0.98, "Sc": 2.03, "Cl": -0.65}, "mean_basin_volumes_Å3": {"Na": 9.4, "Hg": 19.6, "Sc": 9.6, "Cl": 31.0}}, "structure": {"cell": {"a": 6.594, "c": 11.982}, "sites": [["Na", "2b", 0, 0, 0], ["Hg", "2c", "1/3", "2/3", 0.25], ["Sc", "2d", "2/3", "1/3", 0.25], ["Cl", "12i", 0.021, 0.3632, 0.629]], "relaxed_in": "r²SCAN+rVV10", "starting_structure": "a calculated one from the Alexandria database"}, "ground_state": {"method": "r²SCAN+rVV10", "program": "our DFT code", "energy_above_hull_meV_per_atom": 20, "magnetic_order": "none"}, "run_times": {"this_property": ["Our DFT code, r²SCAN+rVV10 single point with Bader charges (18 atoms, 144 k-points): 17 s on 16 vCPUs (Intel Xeon)."]}}